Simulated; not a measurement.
{"formula": "Rh5Zn4In", "space_group": "P4/mmm", "property": "electric field gradients and quadrupole couplings", "method": {"name": "r²SCAN", "program": "dft", "known_error": "In our tests on 74 crystals, 83 quadrupole couplings of various elements lay typically 10% from the measured ones, and within 25% four times in five, though small ones can be far off."}, "notes": ["The gradients are for atoms at rest. Vzz is the tensor's principal value of largest size. A coupling is the size of eQVzz/h, for the isotope's tabulated quadrupole moment Q (Stone, IAEA, INDC(NDS)-0833, 2021). A site's number counts its element's sites in the structure's order.", "Spin–orbit coupling is left out, which can move the gradients at and beside In. In our tests it moved some heavy elements' by next to nothing, and Bi's in Bi₂Se₃ by over half."], "values": {"sites": {"Rh1": {"Vzz_1e21_V_per_m2": -1.11, "asymmetry": 0.0}, "Rh2": {"Vzz_1e21_V_per_m2": -1.0, "asymmetry": 0.0}, "Rh3": {"Vzz_1e21_V_per_m2": 2.06, "asymmetry": 0.0}, "Zn1": {"Vzz_1e21_V_per_m2": 0.15, "asymmetry": 0.0, "isotope": "67Zn", "quadrupole_coupling_size_MHz": 0.428, "highest_NQR_line_MHz": 0.128}, "Zn2": {"Vzz_1e21_V_per_m2": 0.21, "asymmetry": 0.0, "isotope": "67Zn", "quadrupole_coupling_size_MHz": 0.607, "highest_NQR_line_MHz": 0.182}, "In": {"Vzz_1e21_V_per_m2": -0.9, "asymmetry": 0.0, "Vzz_axis": "along c", "isotope": "115In", "quadrupole_coupling_size_MHz": 16.8, "highest_NQR_line_MHz": 2.8}}}, "structure": {"cell": {"a": 3.036, "c": 15.096}, "sites": [["Rh", "1a", 0, 0, 0], ["Rh", "2g", 0, 0, 0.1937], ["Rh", "2g", 0, 0, 0.3883], ["Zn", "2h", 0.5, 0.5, 0.0966], ["Zn", "2h", 0.5, 0.5, 0.2893], ["In", "1d", 0.5, 0.5, 0.5]], "relaxed_in": "r²SCAN", "starting_structure": "a calculated one from the Alexandria database"}, "ground_state": {"method": "r²SCAN", "program": "dft", "energy_above_hull_meV_per_atom": 6, "magnetic_order": "none"}, "notes_on_the_results": {"notes": ["By Löwdin's projections, In's p orbital along the axis of Vzz holds 0.82 electrons, and the two across it 0.72 each on average. These counts move charge from anions to cations, so they compare only between sites with like neighbours, and to about 0.03 electron. In our tests an imbalance of under 0.2 electron followed the gradient poorly.", "At Rh1, Rh2, Rh3, Zn1 and Zn2, a coarser mesh of k-points may change the gradient by up to a quarter, or by 0.04 × 10²¹ V/m² where it is small."]}, "run_times": {"this_property": ["r²SCAN single point with electric field gradients (10 atoms, 2,888 k-points): 25 s on 16 vCPUs (AMD EPYC).", "r²SCAN single point with electric field gradients (10 atoms, 1,350 k-points): 38 s on 4 vCPUs (AMD EPYC).", "r²SCAN single point (10 atoms, 676 k-points): 28 s on 4 vCPUs (AMD EPYC).", "Together these used 11 vCPU-minutes."]}}